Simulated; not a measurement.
{"formula": "TaNb4Se2S2", "space_group": "C2/m", "property": "surface energy and work function", "of": {"face": "(0 0 1)", "termination": "Se, with Nb at 0.22 Å beneath it as cut"}, "method": {"name": "r²SCAN on a slab", "program": "dft", "known_error": "In our r²SCAN tests, work functions were 0.2 eV too low on average and up to 0.7 (37 faces of 16 crystals), and five elements' mean surface energies within 21% of measurement; compounds' are untested."}, "notes": ["The surface stress is rough: in our test on one face of a metal, it went from 0.8 to 1.9 N/m with the mesh and the thickness.", "The cut breaks 8.6 Nb–Nb (3.15 Å) and 8.6 Nb–Se (2.63 Å) bonds per nm², for the two new faces together.", "The slab is bare and stoichiometric. A learned potential (PET-OMat) chose its cut and starting positions, from which r²SCAN relaxed it. A reconstruction may have been missed, and no other thickness was tried.", "The values leave out spin–orbit coupling."], "values": {"surface_energy_J_per_m2": 0.75, "work_function_eV": 3.6, "tensile_surface_stress_averaged_over_directions_N_per_m": -1.2, "outer_atoms_move_out_from_slab_middle_A": {"Se": 0.03}}, "structure": {"cell": {"a": 13.739, "b": 3.383, "c": 9.54, "beta": 133}, "sites": [["Ta", "2a", 0, 0, 0], ["Nb", "4i", 0.3052, 0, 0.6811], ["Nb", "4i", 0.3732, 0, 0.0757], ["Se", "4i", 0.0569, 0, 0.3505], ["S", "4i", 0.2635, 0, 0.2009]], "relaxed_in": "r²SCAN", "starting_structure": "a calculated one, made by putting other elements into a structure from the Materials Project or the Crystallography Open Database and relaxing it with the learned potential PET-OMat", "slab": {"atoms": 18, "thickness_A": 14.0, "surface_cell": {"a": 3.38, "b": 7.07, "gamma": 103.8}}}, "ground_state": {"method": "r²SCAN", "program": "dft", "energy_above_hull_meV_per_atom": 40, "magnetic_order": "none"}, "run_times": {"this_property": ["The learned potential PET-OMat, first guess at the structure, which DFT may not use (9 atoms): 11 s on 4 vCPUs (AMD EPYC).", "The learned potential PET-OMat, screening and relaxations of candidate slabs, 3 runs (at most 112 atoms): from 27 s (1 face) to 3.5 min (16 faces) on 16 vCPUs (AMD EPYC), summing to 5.0 min.", "r²SCAN relaxation in a fixed cell, 3 runs (cell with vacuum): from 27 s (18 atoms, 66 k-points, 8 steps) to 86 s (54 atoms, 24 k-points, 8 steps) on 16 vCPUs (AMD EPYC), summing to 2.5 min.", "r²SCAN single point, 6 runs: from 21 s (18 atoms, 128 k-points, cell with vacuum) to 68 s (18 atoms, 624 k-points) on 16 vCPUs, summing to 4.2 min.", "Together these used 3.1 vCPU-hours.", "These runs were for 3 cuts of its faces together."]}}